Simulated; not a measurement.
{"formula": "BaSi2O4(OH)2·2H2O", "space_group": "P2_1/c", "property": "effective masses", "method": {"name": "r²SCAN without spin–orbit coupling or phonons, as the bare bands' conductivity masses, averaged over each edge's carriers at 300 K", "program": "The DFT code and BoltzTraP2 26.3.1", "known_error": "We have no test on bands as narrow as its holes', whose masses depend strongly on the functional, and whose real carriers often hop as small polarons, while in our tests the electrons' masses of 12 semiconductors were 8% off HSE06's."}, "notes": ["A carrier's mass is the harmonic mean over directions.", "The distance to the next band is the least at one k-point, among the states within 0.1 eV of the edge.", "The remaining notes are on the crystal's structure and ground state.", "The gap in r²SCAN is typically 20 to 30% too narrow, by our tests."], "values": {"electron_mass_mₑ": 0.48, "electron_masses_by_direction_mₑ": {"along [101]": 0.47, "along b": 0.47, "at 3° from [10−1]": 0.49}, "electron_density_of_states_mass_mₑ": 0.47, "effective_density_of_conduction_states_at_300_K_per_cm3": 8.1e+18, "conduction_bottom_at": "Γ", "distance_to_the_next_conduction_band_eV": 1.3, "hole_mass_mₑ": 12, "hole_masses_by_direction_mₑ": {"at 21° from a": 8.4, "along b": 13, "at 20° from [101]": 15}, "hole_density_of_states_mass_mₑ": 11, "effective_density_of_valence_states_at_300_K_per_cm3": 9.7e+20, "valence_top_at": "Γ", "distance_to_the_next_valence_band_eV": 0.0}, "structure": {"cell": {"a": 7.859, "b": 10.577, "c": 8.447, "beta": 94.83}, "sites": [["Ba", "4e", 0.2042, 0.1487, 0.1237], ["H", "4e", 0.0036, 0.6113, 0.0464], ["H", "4e", 0.0677, 0.6383, 0.726], ["H", "4e", 0.1142, 0.0833, 0.8024], ["H", "4e", 0.1681, 0.0379, 0.4949], ["H", "4e", 0.182, 0.6705, 0.2367], ["H", "4e", 0.415, 0.5672, 0.1593], ["Si", "4e", 0.299, 0.7451, 0.9683], ["Si", "4e", 0.4904, 0.1165, 0.7735], ["O", "4e", 0.0053, 0.5697, 0.671], ["O", "4e", 0.1212, 0.1194, 0.4577], ["O", "4e", 0.1441, 0.7098, 0.3374], ["O", "4e", 0.2341, 0.6286, 0.0684], ["O", "4e", 0.306, 0.1508, 0.8214], ["O", "4e", 0.3564, 0.634, 0.5827], ["O", "4e", 0.4659, 0.7107, 0.8731], ["O", "4e", 0.4827, 0.0302, 0.2807]], "relaxed_in": "r²SCAN", "starting_structure": "a measured one from the Crystallography Open Database"}, "ground_state": {"method": "r²SCAN", "program": "dft", "energy_above_hull_meV_per_atom": 0, "magnetic_order": "none"}, "run_times": {"this_property": ["r²SCAN single point with band energies, 5 runs (68 atoms, 16 k-points): from 20 s (bands at 32 k-points) to 92 s (bands at 320 k-points) on 16 vCPUs (AMD EPYC), summing to 5.7 min.", "BoltzTraP2, band interpolation and Boltzmann transport (68 atoms, 13 bands, 356 irreducible k-points): 5 s on 4 vCPUs (AMD EPYC).", "Together these used 91 vCPU-minutes."]}}